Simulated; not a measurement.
{"formula": "FeIr4Zn2Sn", "space_group": "P4/mmm", "property": "magnetic moments under pressure", "method": {"name": "r²SCAN, from cells of slightly less and more volume with the shape and atoms relaxed, at 0 K", "program": "dft", "known_error": "In our tests of r²SCAN on three strongly magnetic metals, the net moment's fall with pressure was within 12% of the measured one in two of them, but three times too small in YFe₂, and in 29 crystals whose d ln m/d ln V was 1 or more, another meta-GGA found no magnetic order in half, and typically differed by a factor of two in the rest."}, "notes": ["The values leave out spin–orbit coupling.", "The remaining notes are on the crystal's structure and ground state.", "r²SCAN puts the magnetic metals Cr, Fe and Co too low in energy beside many of their compounds, so one that has been made can seem unstable, most of all where that element is among its competing phases.", "r²SCAN can give a metal moments that are too large, or that the real one lacks, and can choose the wrong order."], "values": {"log_moment_slope_with_log_volume": 0.36, "hydrostatic_bulk_modulus_GPa": 235}, "structure": {"cell": {"a": 4.328, "c": 6.124}, "sites": [["Fe", "1a", 0, 0, 0], ["Ir", "4i", 0, 0.5, 0.2411], ["Zn", "1b", 0, 0, 0.5], ["Zn", "1c", 0.5, 0.5, 0], ["Sn", "1d", 0.5, 0.5, 0.5]], "relaxed_in": "r²SCAN", "starting_structure": "a calculated one from the Open Quantum Materials Database"}, "ground_state": {"method": "r²SCAN", "program": "dft", "energy_above_hull_meV_per_atom": 30, "magnetic_order": "ferromagnetic"}, "notes_on_the_results": {"notes": ["With 2% less and more volume (steps of 0.02 in ln V), and the shape and atoms relaxed, in the same magnetic order, the pressure changes by +4.93 and −4.47 GPa, which is a bulk modulus of 235 GPa. Each 1% of volume changes a by 0.33% and c by 0.33%.", "The integral of the spin density's size, which is 0.61 μB per atom, changes by −0.71% when squeezed and by +0.73% when stretched, so d ln m/d ln V is 0.36. The net moment changes by −0.017 and +0.018 μB per formula unit."]}, "run_times": {"this_property": ["r²SCAN relaxation in a fixed cell, 5 runs (8 atoms, 768 k-points, spin-polarised): from 12 s (2 steps) to 24 s (3 steps) on 16 vCPUs, summing to 87 s."]}}